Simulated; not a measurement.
{"step": "Al(N(CH3)2)(CH3)* → Al(N(CH3)2)* + CH3*", "face": "Mo(321)", "about": "Part of a network of reactions for the thermal atomic layer deposition of Mo on itself. The slab was cut from the crystal at rev-vdW-DF2's lattice (a = 3.149 Å), and is 8.2 Å thick, with its lowest 45% of atoms held. It has narrow (110) terraces, between close-packed steps. In rev-vdW-DF2's tests of this slab with Cl, CO and an adatom, a finer k-mesh than the energies' moved an energy of adsorption by up to 0.02 eV (0.9%), a wider cell (where the site was the same) by 0.010 eV (0.5%), and more held layers by 0.007 eV (0.4%), where the percentages are of those energies' mean size.", "method": "Plane-wave PAW DFT in our DFT code. rev-vdW-DF2 made the structures and vibrations, from starts that learned potentials proposed, and r²SCAN+rVV10, optB88-vdW and RPBE are single points on those structures. optB88-vdW is close kin to rev-vdW-DF2, so their agreement shows little, and RPBE has no dispersion, so it binds large fragments too weakly. A star marks what is adsorbed. Each fragment is alone in its cell on a clean face, where a film that grows is crowded and rough. Energies are electronic, with no zero-point energy unless they say so. The slab is Mo66, with its lowest 30 atoms held, in a cell of 1.11 nm² by 25 Å, with a dipole correction. Its k-mesh is 2×2 shifted for structures and 3×3 for energies, which are extrapolated from a Gaussian smearing of 0.2 eV. Each energy had a search for lower electronic states. rev-vdW-DF2's also tested for a magnet, and the other methods have spin only where it found one. Wavenumbers are with the slab held still, so by the reduced mass the stretch of a bond to one of its atoms is too low, by up to about half where that atom is much the lighter. Reactants and products are each at their lowest found, and apart, from runs that aren't among those timed here. Atoms count as bonded within 1.22 times the sum of their covalent radii plus 0.1 Å, and hollows of different stacking aren't told apart.", "search": "The learned potential PET-MAD began 18 scans and 40 guesses with the bonds half made, and refined the lowest, which it also tried at 24 other places. Another learned potential climbed from 32 copies of the lowest tops. DFT tried 3 of the lowest paths, and a lower one may exist. Moves between sites and conformers are taken to be faster than the step. One calculator jumped between all these structures, which is the likely cause of any warning on its trajectory's energy.", "known_errors": ["Against 15 barriers of small molecules on Ru, Rh, Ir and NiAl, derived from measurements (three are those of functionals that match molecular beams, one of them RPBE), the mean absolute error was 0.41 eV (46% of the mean size) in rev-vdW-DF2, 0.50 (55%) in r²SCAN+rVV10, 0.35 (39%) in optB88-vdW and 0.16 (18%) in RPBE. On average rev-vdW-DF2 put the 7 from the gas 0.56 eV (77%) too low, the 5 splittings on the surface 0.29 eV (31%) too low and the 3 recombinations 0.28 eV (22%) too high. In rev-vdW-DF2, 29 differences between them of over 0.2 eV (0.87 on average) were 58% off, and 86% had the right sign. So rev-vdW-DF2 missed our pass mark (0.2 eV and 25%, with differences under 50% off and 85% right in sign). RPBE met it. Trends between faces are barely tested. No measured case had a halogen, a precursor or a large ligand, or was on Mo or a silicide.", "In all 26 whole reactions that were checked against tabulated enthalpies (of metal halides, carbonyls and RuO₄), all four methods put the way from the gaseous precursor to the film too far uphill, by a mean 1.6 to 1.9 eV a molecule (47% to 57% of the mean size). Their spread doesn't show this error, and how it's shared among the steps is unknown.", "A random 162 steps were searched again on PET-MAD alone, about three times as hard and from another seed. In rev-vdW-DF2 its top was over 0.1 eV lower (about 14% of a typical barrier) in 24, and that much higher in 11. Only 10 of the lower ones were converged saddles that lead to the products, and those were at most 0.5 eV lower.", "As a test of the program alone, VASP made r²SCAN+rVV10 single points on the same structures for 1099 steps of smaller fragments without spin. Its barriers differed from our DFT code's by a mean 0.004 eV (0.6% of their mean size), and by at most 0.03."], "outcome": "The top is a saddle that was converged on DFT's forces, with a negative curvature along its mode. DFT relaxations from its two sides gave the structures before and after it. Those could stop at 0.05 eV/Å, so either may be a shelf and no true minimum.", "top_above_the_reactants_eV": {"rev-vdW-DF2": 0.12, "r²SCAN+rVV10": 0.11, "optB88-vdW": 0.18, "RPBE": 0.26, "range": "0.15 eV, 90% of their mean size (0.07 eV without RPBE)"}, "reaction_energy_eV": {"rev-vdW-DF2": -0.71, "r²SCAN+rVV10": -0.81, "optB88-vdW": -0.66, "RPBE": -0.72, "range": "0.15 eV, 21% of their mean size (0.15 eV without RPBE)", "signs": "agree"}, "rates": {"about": "By transition-state theory, at kT/h over the highest in free energy of the top and the two sides, with no tunnelling, diffusion or count of equivalent paths. Where two fragments meet, a constant is per site, and is to be multiplied by both coverages. The adsorbate's atoms vibrate harmonically on a rigid slab, with imaginary modes and those under 50 cm⁻¹ raised to that, which understates the entropy of what is loosely bound.", "°C": [200, 300, 400], "forward": {"rev-vdW-DF2_zero_point_change_to_the_top_eV": -0.02, "rev-vdW-DF2_prefactor_over_the_top_at_300_°C_per_s": "1.3e+12", "log10_rate_constant_per_s": {"rev-vdW-DF2": [11.0, 11.2, 11.3], "r²SCAN+rVV10": [11.1, 11.3, 11.4], "optB88-vdW": [10.4, 10.7, 10.9], "RPBE": [9.5, 10.0, 10.3], "range": [1.6, 1.3, 1.1], "range_without_RPBE": [0.7, 0.6, 0.5]}}, "backward": {"rev-vdW-DF2_zero_point_change_to_the_top_eV": -0.02, "rev-vdW-DF2_prefactor_over_the_top_at_300_°C_per_s": "5.2e+12", "log10_rate_constant_per_s": {"rev-vdW-DF2": [4.0, 5.6, 6.6], "r²SCAN+rVV10": [3.1, 4.8, 6.0], "optB88-vdW": [3.9, 5.5, 6.6], "RPBE": [2.4, 4.2, 5.5], "range": [1.6, 1.4, 1.1], "range_without_RPBE": [0.9, 0.8, 0.6]}}}, "in_rev-vdW-DF2": {"apart": {"Al(N(CH3)2)(CH3)*": "Al to 6 Mo; N to 1 Mo", "Al(N(CH3)2)*": "Al to 6 Mo; N to 1 Mo", "CH3*": "C to 2 Mo"}, "along_the_path": {"before": {"eV_against_the_top_on_the_structures_mesh": -0.05, "parting_Al1–C2_Å": 2.27, "bonded": "Al to 6 Mo; C to 2 Mo; N to 1 Mo"}, "top": {"eV_against_the_top_on_the_structures_mesh": 0.0, "parting_Al1–C2_Å": 2.83, "bonded": "Al to 6 Mo; C to 2 Mo; N to 1 Mo"}, "after": {"eV_against_the_top_on_the_structures_mesh": -0.35, "parting_Al1–C2_Å": 3.73, "bonded": "Al to 6 Mo; C to 3 Mo; N to 1 Mo"}}, "at_the_top": {"bonds_to_the_slab_Å": {"Al1–Mo(s)": [2.54, 2.65, 2.66, 2.84, 3.08, 3.21], "C2–Mo(s)": [2.35, 2.39], "N10–Mo(s)": [2.49]}, "own_bonds_Å": {"Al1–N10": 1.87, "C6–N10": 1.47, "N10–C11": 1.47}, "bader_charge_e": -0.07, "bader_charges_e": {"Al1": 1.22, "C2": -0.52, "C6": 0.3, "N10": -1.35, "C11": 0.31}, "work_function_eV": {"clean": 4.45, "with_it": 3.78}, "d_band_centre_of_the_bonded_atoms_when_clean_eV": -0.2, "largest_move_of_a_slab_atom_Å": 0.13, "wavenumbers_cm-1": "98i 66 89 104 112 158 174 215 233 246 269 270 338 351 399 440 578 607 922 1021 1063 1112 1117 1161 1212 1313 1363 1373 1397 1401 1422 1429 1441 2784 2792 2846 2861 2891 2908 2939 2962 2970", "structure_Å": "Al1 0.00 0.00 0.80; C2 -2.11 -1.42 2.03; H3 -1.87 -2.47 2.31; H4 -1.63 -0.76 2.78; H5 -3.21 -1.35 2.22; C6 2.40 -0.40 2.38; H7 3.43 -0.01 2.42; H8 2.41 -1.34 1.80; H9 2.07 -0.63 3.42; N10 1.50 0.58 1.76; C11 1.46 1.80 2.57; H12 1.23 1.57 3.63; H13 2.45 2.31 2.56; H14 0.71 2.51 2.18; Mo(s) -1.04 0.40 -1.49; Mo(s) 1.00 -1.49 -1.40; Mo(s) 2.01 0.95 -0.65; Mo(s) -0.08 2.82 -0.74; Mo(s) -2.98 -0.38 0.10; Mo(s) -1.08 -2.32 0.07"}}, "run_times": ["a search for a fragment's poses with the learned potential PET-MAD (80 atoms): 417 s on 16 vCPUs (AMD EPYC).", "a search for a step's saddles with the learned potential PET-MAD (80 atoms): 511 s on 16 vCPUs (Intel Xeon).", "rev-vdW-DF2 search for a saddle and its ends in our DFT code, with the learned potential PET-MAD choosing the steps (80 atoms): 1,732 s on 16 vCPUs (Intel Xeon).", "rev-vdW-DF2 relaxation of a slab in our DFT code (66 atoms): 29 s on 16 vCPUs (AMD EPYC).", "rev-vdW-DF2 single point on a slab in our DFT code, with a search for lower electronic states, 3 runs (66 to 80 atoms): 16 to 442 s each on 16 vCPUs (AMD EPYC).", "r²SCAN+rVV10 single point on a slab in our DFT code, with a search for lower electronic states, 2 runs (66 to 80 atoms): 117 to 160 s each on 16 vCPUs (AMD EPYC).", "optB88-vdW single point on a slab in our DFT code, with a search for lower electronic states, 2 runs (66 to 80 atoms): 36 to 69 s each on 16 vCPUs (AMD EPYC).", "RPBE single point on a slab in our DFT code, with a search for lower electronic states, 2 runs (66 to 80 atoms): 34 to 47 s each on 16 vCPUs (AMD EPYC).", "searches for saddles and their ends with a learned potential, and not DFT (80 atoms): 29 s on one shared H100.", "rev-vdW-DF2 force constants of an adsorbate by finite differences in our DFT code, 3 runs (80 atoms): 1,169 to 2,028 s each on 16 vCPUs (Intel Xeon)."]}